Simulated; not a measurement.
{"formula": "YbB2O4", "space_group": "Pbcn", "property": "phonon spectrum", "method": {"name": "harmonic phonons by finite displacements in r²SCAN", "program": "The DFT code for the forces and phonopy 4.13 for the interpolation, with our own scripts for the force constants and sums", "known_error": "In our tests on crystals that r²SCAN makes metals without moments, the entropy at 298 K was typically 2% from the measured one and at worst 13% too low (13 crystals), the highest optical frequency at Γ, without any longitudinal shift, typically 4% and at worst 14% (14), and the zone's boundary wasn't tested."}, "notes": ["The force constants are from frozen waves at 8 distinct wavevectors, on a superlattice that is at least 8 Å across. The softest waves were calculated again with more k-points.", "The electrons are smeared by 0.15 eV, which weakens any anomaly that comes from the Fermi surface.", "On a superlattice under 10 Å across the displacements may be off by 5% or more, since it has few of the long waves on which they rest.", "The sums over the modes are given whether or not the crystal survives to each temperature, and leave out anharmonicity, thermal expansion and the electrons' part.", "The k-points can move a metal's low modes far: in our tests a denser mesh raised one by half in one metal, and made a large imaginary one real in another.", "An instability that the Fermi surface causes between the calculated wavevectors could be missed, as could a weak one to a uniform strain.", "The Debye temperature is that of a Debye spectrum with the same mean frequency, and can lie far from the usual one, which rests on the sound waves.", "The dispersion's lines are in the reciprocal axes of the conventional cell, and run from Γ up to the wave that doubles the primitive cell. A point with * is interpolated, which is least sure for the lowest branches, and can make a real mode imaginary. On a superlattice under 10 Å across, a low mode with * can be off by half or more, as one was in our test of HfVGe.", "Wavevectors q are in the reciprocal axes of the conventional cell.", "The values leave out spin–orbit coupling.", "The remaining notes are on the crystal's structure and ground state.", "r²SCAN binds trivalent Yb too weakly, by about 0.6 eV for each Yb atom beyond its usual error, and divalent YbCl₂ by 0.4, in our tests against measurement."], "caution": "Some of these results are doubtful; see the notes after them.", "values": {"has_imaginary_modes": false, "highest_frequency_cm-1": 1503, "optical_frequencies_at_gamma_cm-1": [40, 65, 66, 66, 76, 80, 87, 97, 99, 104, 104, 117, 126, 131, 132, 144, 148, 150, 153, 153, 169, 174, 182, 192, 201, 206, 219, 233, 239, 288, 293, 298, 306, 312, 326, 327, 329, 364, 369, 379, 385, 605, 606, 607, 610, 624, 629, 630, 633, 639, 640, 681, 681, 706, 706, 711, 715, 719, 723, 736, 738, 1075, 1077, 1077, 1077, 1165, 1165, 1165, 1165, 1188, 1192, 1193, 1194, 1399, 1402, 1412, 1437, 1443, 1452, 1467, 1503], "frequencies_at_zone_boundary_cm-1": {"q = (1/2, 0, 0)": [28, 28, 47, 47, 69, 69, 75, 75, 78, 78, 98, 98, 98, 98, 120, 120, 126, 126, 138, 138, 156, 156, 165, 165, 186, 186, 186, 186, 223, 223, 231, 231, 290, 290, 302, 302, 320, 320, 326, 326, 374, 374, 375, 375, 605, 605, 608, 608, 627, 627, 631, 631, 639, 639, 681, 681, 706, 706, 713, 713, 720, 720, 737, 737, 1076, 1076, 1077, 1077, 1165, 1165, 1165, 1165, 1190, 1190, 1193, 1193, 1406, 1406, 1437, 1437, 1440, 1440, 1477, 1477], "q = (0, 0, 1/2)": [43, 43, 48, 48, 67, 67, 81, 81, 87, 87, 90, 90, 100, 100, 115, 115, 129, 129, 144, 144, 155, 155, 168, 168, 178, 178, 194, 194, 230, 230, 258, 258, 283, 283, 290, 290, 319, 319, 328, 328, 366, 366, 382, 382, 601, 601, 605, 605, 626, 626, 631, 631, 666, 666, 671, 671, 708, 708, 710, 710, 728, 728, 731, 731, 1076, 1076, 1077, 1077, 1165, 1165, 1165, 1165, 1190, 1190, 1193, 1193, 1401, 1401, 1445, 1445, 1447, 1447, 1455, 1455], "q = (1/2, 0, 1/2)": [55, 55, 55, 55, 66, 66, 66, 66, 93, 93, 93, 93, 103, 103, 103, 103, 136, 136, 136, 136, 164, 164, 164, 164, 185, 185, 185, 185, 244, 244, 244, 244, 286, 286, 286, 286, 323, 323, 323, 323, 375, 375, 375, 375, 603, 603, 603, 603, 628, 628, 628, 628, 668, 668, 668, 668, 709, 709, 709, 709, 729, 729, 729, 729, 1077, 1077, 1077, 1077, 1165, 1165, 1165, 1165, 1192, 1192, 1192, 1192, 1422, 1422, 1422, 1422, 1453, 1453, 1453, 1453], "q = (1/2, 1/2, 1/2)": [63, 63, 63, 63, 83, 83, 83, 83, 96, 96, 96, 96, 117, 117, 117, 117, 132, 132, 132, 132, 188, 188, 188, 188, 212, 212, 212, 212, 266, 266, 266, 266, 282, 282, 282, 282, 442, 442, 442, 442, 453, 453, 453, 453, 537, 537, 537, 537, 539, 539, 539, 539, 651, 651, 651, 651, 651, 651, 651, 651, 896, 896, 896, 896, 899, 899, 899, 899, 1266, 1266, 1266, 1266, 1267, 1267, 1267, 1267, 1430, 1430, 1430, 1430, 1439, 1439, 1439, 1439], "q = (0, 1/2, 0)": [64, 64, 76, 76, 78, 78, 88, 88, 90, 90, 94, 94, 117, 117, 122, 122, 126, 126, 134, 134, 169, 169, 187, 187, 206, 206, 230, 230, 242, 242, 260, 260, 288, 288, 304, 304, 435, 435, 445, 445, 448, 448, 459, 459, 535, 535, 539, 539, 539, 539, 540, 540, 632, 632, 632, 632, 670, 670, 670, 670, 894, 894, 898, 898, 898, 898, 902, 902, 1248, 1248, 1251, 1251, 1278, 1278, 1294, 1294, 1424, 1424, 1428, 1428, 1437, 1437, 1453, 1453], "q = (0, 1/2, 1/2)": [64, 64, 64, 64, 84, 84, 84, 84, 95, 95, 95, 95, 115, 115, 115, 115, 134, 134, 134, 134, 182, 182, 182, 182, 218, 218, 218, 218, 267, 267, 267, 267, 280, 280, 280, 280, 439, 439, 439, 439, 455, 455, 455, 455, 536, 536, 536, 536, 540, 540, 540, 540, 650, 650, 650, 650, 652, 652, 652, 652, 896, 896, 896, 896, 900, 900, 900, 900, 1265, 1265, 1265, 1265, 1268, 1268, 1268, 1268, 1429, 1429, 1429, 1429, 1439, 1439, 1439, 1439], "q = (1/2, 1/2, 0)": [64, 64, 76, 76, 78, 78, 88, 88, 90, 90, 94, 94, 115, 115, 123, 123, 129, 129, 134, 134, 176, 176, 184, 184, 203, 203, 224, 224, 247, 247, 258, 258, 288, 288, 303, 303, 440, 440, 447, 447, 450, 450, 452, 452, 536, 536, 538, 538, 539, 539, 540, 540, 632, 632, 633, 633, 670, 670, 670, 670, 895, 895, 898, 898, 898, 898, 901, 901, 1249, 1249, 1249, 1249, 1284, 1284, 1287, 1287, 1425, 1425, 1428, 1428, 1438, 1438, 1451, 1451]}, "dispersion_cm-1": {"(ζ, 0, 0)": {"ζ = 0": [0, 0, 0, 40, 65, 66, 66, 76, 80, 87, 97, 99, 104, 104, 117, 126, 131, 132, 144, 148, 150, 153, 153, 169, 174, 182, 192, 201, 206, 219, 233, 239, 288, 293, 298, 306, 312, 326, 327, 329, 364, 369, 379, 385, 605, 606, 607, 610, 624, 629, 630, 633, 639, 640, 681, 681, 706, 706, 711, 715, 719, 723, 736, 738, 1075, 1077, 1077, 1077, 1165, 1165, 1165, 1165, 1188, 1192, 1193, 1194, 1399, 1402, 1412, 1437, 1443, 1452, 1467, 1503], "ζ = 1/4*": [15, 25, 37, 42, 61, 67, 69, 75, 77, 93, 97, 99, 99, 102, 118, 124, 126, 134, 135, 144, 154, 156, 157, 169, 177, 183, 189, 196, 212, 225, 233, 234, 289, 292, 299, 305, 314, 326, 326, 327, 367, 371, 377, 382, 605, 606, 607, 609, 625, 629, 629, 633, 639, 640, 680, 681, 706, 706, 711, 714, 719, 722, 736, 738, 1075, 1077, 1077, 1077, 1165, 1165, 1165, 1165, 1189, 1192, 1192, 1194, 1403, 1410, 1412, 1438, 1442, 1449, 1469, 1494], "ζ = 1/2": [28, 28, 47, 47, 69, 69, 75, 75, 78, 78, 98, 98, 98, 98, 120, 120, 126, 126, 138, 138, 156, 156, 165, 165, 186, 186, 186, 186, 223, 223, 231, 231, 290, 290, 302, 302, 320, 320, 326, 326, 374, 374, 375, 375, 605, 605, 608, 608, 627, 627, 631, 631, 639, 639, 681, 681, 706, 706, 713, 713, 720, 720, 737, 737, 1076, 1076, 1077, 1077, 1165, 1165, 1165, 1165, 1190, 1190, 1193, 1193, 1406, 1406, 1437, 1437, 1440, 1440, 1477, 1477]}, "(0, ζ, 0)": {"ζ = 0": [0, 0, 0, 40, 65, 66, 66, 76, 80, 87, 97, 99, 104, 104, 117, 126, 131, 132, 144, 148, 150, 153, 153, 169, 174, 182, 192, 201, 206, 219, 233, 239, 288, 293, 298, 306, 312, 326, 327, 329, 364, 369, 379, 385, 605, 606, 607, 610, 624, 629, 630, 633, 639, 640, 681, 681, 706, 706, 711, 715, 719, 723, 736, 738, 1075, 1077, 1077, 1077, 1165, 1165, 1165, 1165, 1188, 1192, 1193, 1194, 1399, 1402, 1412, 1437, 1443, 1452, 1467, 1503], "ζ = 1/4*": [34, 47, 58, 66, 77, 77, 79, 83, 88, 93, 109, 111, 112, 116, 120, 121, 126, 141, 150, 151, 161, 168, 176, 184, 186, 199, 206, 211, 235, 242, 244, 254, 288, 292, 305, 311, 352, 354, 361, 369, 396, 401, 401, 413, 555, 556, 558, 562, 607, 608, 624, 624, 643, 643, 662, 662, 664, 664, 691, 692, 793, 801, 801, 804, 991, 992, 994, 996, 1198, 1198, 1210, 1217, 1239, 1242, 1274, 1286, 1402, 1409, 1415, 1434, 1439, 1445, 1461, 1480], "ζ = 1/2": [64, 64, 76, 76, 78, 78, 88, 88, 90, 90, 94, 94, 117, 117, 122, 122, 126, 126, 134, 134, 169, 169, 187, 187, 206, 206, 230, 230, 242, 242, 260, 260, 288, 288, 304, 304, 435, 435, 445, 445, 448, 448, 459, 459, 535, 535, 539, 539, 539, 539, 540, 540, 632, 632, 632, 632, 670, 670, 670, 670, 894, 894, 898, 898, 898, 898, 902, 902, 1248, 1248, 1251, 1251, 1278, 1278, 1294, 1294, 1424, 1424, 1428, 1428, 1437, 1437, 1453, 1453]}, "(0, 0, ζ)": {"ζ = 0": [0, 0, 0, 40, 65, 66, 66, 76, 80, 87, 97, 99, 104, 104, 117, 126, 131, 132, 144, 148, 150, 153, 153, 169, 174, 182, 192, 201, 206, 219, 233, 239, 288, 293, 298, 306, 312, 326, 327, 329, 364, 369, 379, 385, 605, 606, 607, 610, 624, 629, 630, 633, 639, 640, 681, 681, 706, 706, 711, 715, 719, 723, 736, 738, 1075, 1077, 1077, 1077, 1165, 1165, 1165, 1165, 1188, 1192, 1193, 1194, 1399, 1402, 1412, 1437, 1443, 1452, 1467, 1503], "ζ = 1/4*": [23, 26, 48, 53, 61, 63, 67, 79, 80, 90, 92, 95, 106, 107, 110, 122, 129, 130, 145, 147, 152, 154, 161, 167, 177, 181, 193, 197, 215, 228, 245, 246, 283, 287, 297, 300, 316, 323, 327, 328, 364, 368, 380, 384, 603, 604, 605, 607, 625, 627, 630, 632, 650, 652, 677, 680, 706, 708, 710, 713, 721, 725, 734, 736, 1075, 1076, 1077, 1077, 1165, 1165, 1165, 1165, 1188, 1191, 1193, 1194, 1399, 1404, 1418, 1440, 1446, 1449, 1464, 1485], "ζ = 1/2": [43, 43, 48, 48, 67, 67, 81, 81, 87, 87, 90, 90, 100, 100, 115, 115, 129, 129, 144, 144, 155, 155, 168, 168, 178, 178, 194, 194, 230, 230, 258, 258, 283, 283, 290, 290, 319, 319, 328, 328, 366, 366, 382, 382, 601, 601, 605, 605, 626, 626, 631, 631, 666, 666, 671, 671, 708, 708, 710, 710, 728, 728, 731, 731, 1076, 1076, 1077, 1077, 1165, 1165, 1165, 1165, 1190, 1190, 1193, 1193, 1401, 1401, 1445, 1445, 1447, 1447, 1455, 1455]}}, "density_of_states": {"bin_width_cm-1": 100, "percent_of_modes": [13, 18, 11, 6, 4, 5, 13, 3, 2, 3, 2, 3, 7, 0, 9, 0]}, "mean_frequency_cm-1": 562, "mean_frequency_by_element_cm-1": {"Yb": 91, "B": 893, "O": 514}, "debye_temperature_of_the_mean_frequency_K": 1078, "widest_gap_cm-1": 92, "branch_groups": [{"branches": 44, "range_cm-1": [0, 459], "kinetic_energy_percent": {"O": 63, "Yb": 27}}, {"branches": 24, "range_cm-1": [515, 1077], "kinetic_energy_percent": {"O": 62, "B": 38}}, {"branches": 8, "range_cm-1": [1165, 1306], "kinetic_energy_percent": {"B": 61, "O": 39}}, {"branches": 8, "range_cm-1": [1398, 1503], "kinetic_energy_percent": {"B": 72, "O": 28}}], "zero_point_energy_meV_per_atom": 104.5, "vibrational_free_energy_meV_per_atom": {"50 K": 104, "100 K": 102, "200 K": 93, "298 K": 77, "600 K": 0, "1000 K": -151}, "vibrational_entropy_J_per_K_mol_atoms": {"50 K": 1.9, "100 K": 5.8, "200 K": 12.5, "298 K": 17.9, "600 K": 30.5, "1000 K": 41.7}, "isochoric_heat_capacity_J_per_K_mol_atoms": {"50 K": 3.7, "100 K": 7.5, "200 K": 12.1, "298 K": 15.2, "600 K": 20.5, "1000 K": 23.0}, "isochoric_specific_heat_at_298_K_J_per_g_K": 0.411, "mean_on_site_force_constant_N_per_m": {"Yb": 107, "B": 632, "O": 388}, "rms_displacement_along_one_axis_at_298_K_Å": {"Yb": 0.09, "B": 0.089, "O": 0.107}, "rms_displacement_along_one_axis_at_0_K_Å": {"Yb": 0.035, "B": 0.055, "O": 0.062}, "rms_displacement_by_axis_at_298_K_Å": {"Yb": {"a": 0.084, "b": 0.09, "c": 0.094}, "B": {"a": 0.077, "b": 0.071, "c": 0.112}, "O": {"a": 0.083, "b": 0.083, "c": 0.144}}}, "structure": {"cell": {"a": 11.636, "b": 4.292, "c": 6.257}, "sites": [["Yb", "4c", 0, 0.2254, 0.25], ["B", "8d", 0.1927, 0.3277, 0.6281], ["O", "8d", 0.0867, 0.2268, 0.5917], ["O", "8d", 0.2082, 0.3497, 0.1508]], "relaxed_in": "r²SCAN", "starting_structure": "a guess, made by putting other elements into another crystal's structure, and relaxing or resizing it with learned potentials"}, "ground_state": {"method": "r²SCAN", "program": "dft", "energy_above_hull_meV_per_atom": 30, "magnetic_order": "none"}, "notes_on_the_results": {"notes": ["The zone's boundary is listed only where a wave doubles the cell. The softest mode there has 74% of its kinetic energy on Yb and 21% on O, and moves the atoms mostly along c.", "It's calculated as a metal, without LO–TO splitting, so if the real crystal has a gap, the top of each band of modes may be too low.", "The remaining notes are on the crystal's structure and ground state.", "r²SCAN puts ytterbium's filled 4f states too high, which often closes a gap. In that functional the crystal's electrons nearly fill whole bands, so the real one may well be a semiconductor.", "Spin–orbit coupling takes the ground state's density of states at the Fermi level from 0.09 to 2.66 per eV per atom. So large a change may come from a sharp peak, and is then unreliable."]}, "run_times": {"this_property": ["r²SCAN single point, 112 runs: from 28 s (28 atoms, 192 k-points) to 4.5 min (56 atoms, 160 k-points) on 16 vCPUs, summing to 3.6 h.", "phonopy, phonon spectrum and thermal properties from given force constants (28 atoms): 2 s on 4 vCPUs (Intel Xeon).", "phonopy, phonon density of states from given force constants (28 atoms): 2 s on 4 vCPUs (Intel Xeon).", "phonopy, phonon dispersion from given force constants (28 atoms): 1 s on 4 vCPUs (Intel Xeon).", "Together these used 57 vCPU-hours."]}}